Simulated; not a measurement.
{"formula": "Sc3Co2", "space_group": "P-3m1", "property": "electric field gradients and quadrupole couplings", "method": {"name": "r²SCAN", "program": "dft", "known_error": "In our tests on 74 crystals, none a known magnet or with a U, 83 quadrupole couplings lay typically 10% from the measured ones, but small ones can be far off, and in four salts with nearly degenerate d orbitals Fe's Mössbauer splittings were mostly 1.6 to 3 times too large."}, "notes": ["The gradients are for atoms at rest. Vzz is the tensor's principal value of largest size. A coupling is the size of eQVzz/h, for the isotope's tabulated quadrupole moment Q (Stone, IAEA, INDC(NDS)-0833, 2021). A site's number counts its element's sites in the structure's order.", "The gradients are those of the magnetic state, whose order, uneven filling of the orbitals or slight distortion can give a site a gradient or an asymmetry that the structure's symmetry forbids. Where it makes a site's atoms differ, the largest is given. An NQR line leaves out the hyperfine field of that order, which would split it.", "The remaining notes are on the crystal's structure and ground state.", "r²SCAN puts the magnetic metals Cr, Fe and Co too low in energy beside many of their compounds, so one that has been made can seem unstable, most of all where that element is among its competing phases.", "r²SCAN can give a metal moments that are too large, or that the real one lacks, and can choose the wrong order."], "caution": "Some of these results are doubtful; see the notes after them.", "values": {"sites": {"Sc1": {"Vzz_1e21_V_per_m2": 3.54, "asymmetry": 0.22, "Vzz_axis": "along c", "isotope": "45Sc", "quadrupole_coupling_size_MHz": 18.9, "highest_NQR_line_MHz": 4.02}, "Sc2": {"Vzz_1e21_V_per_m2": -2.02, "asymmetry": 0.19, "Vzz_axis": "towards a neighbouring Co", "isotope": "45Sc", "quadrupole_coupling_size_MHz": 10.8, "highest_NQR_line_MHz": 2.3}, "Co": {"Vzz_1e21_V_per_m2": -0.22, "asymmetry": 0.0, "isotope": "59Co", "quadrupole_coupling_size_MHz": 2.22, "highest_NQR_line_MHz": 0.476}}}, "structure": {"cell": {"a": 4.378, "c": 5.385}, "sites": [["Sc", "1a", 0, 0, 0], ["Sc", "2d", "1/3", "2/3", 0.337], ["Co", "2d", "1/3", "2/3", 0.8502]], "relaxed_in": "r²SCAN", "starting_structure": "a calculated one from the Alexandria database"}, "ground_state": {"method": "r²SCAN", "program": "dft", "energy_above_hull_meV_per_atom": 153, "magnetic_order": "antiferromagnetic"}, "notes_on_the_results": {"notes": ["At Co, a coarser mesh of k-points may change the gradient by up to a quarter, or by 0.04 × 10²¹ V/m² where it is small.", "The remaining notes are on the crystal's structure and ground state.", "Another structure of this formula, one built by analogy in space group Pnnm, lies 40 meV per atom below the crystal.", "In its magnetic order, a distortion strains the crystal by up to 0.6%, which is averaged out in the structure that is given."]}, "run_times": {"this_property": ["r²SCAN single point with electric field gradients, 2 runs (10 atoms, spin-polarised): 39 s (1,080 k-points) and 2.8 min (2,304 k-points) on 16 vCPUs."]}}